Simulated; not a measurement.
{"formula": "CsPbAsO4", "space_group": "P2_1/m", "property": "point defect", "of": {"defect": "Ce on Pb's site"}, "method": {"name": "r²SCAN supercell at one k-point, searched from several starting structures in PBEsol, corrected for its size, and set against HSE06's band edges", "program": "VASP 6.6.1, with our DFT code for the band edges and the permittivity, and pydefect 0.10.1 for the correction", "known_error": "Levels of a 4f shell weren't checked against measurement, but in r²SCAN Eu's lay 1.1 and 2.9 eV nearer the valence band, in two crystals, than an empirical model of spectra puts them; formation energies were 0.5 eV off for Schottky and Frenkel pairs, nearly all in halides, and a like calculation of neutral oxygen vacancies was 0.8 eV off."}, "notes": ["Charges from +2 to −4 were calculated, in a supercell of 56 atoms whose images lie 10.3 Å apart. There, at one mean-value k-point, away from Γ, VASP relaxed 28 defect structures with PBEsol, and then, with r²SCAN, the best at each charge that the defect held. A relaxation stops, often at its first step in the second functional, once it is predicted to gain under 4 meV more in the first or 8 meV in the second, and that gain is counted. One that runs out of steps may have up to 50 meV left. The size correction (after Kumagai and Oba) uses a static permittivity of 6.4 to 10.9 by axis.", "The band edges are HSE06's, by our DFT code, 4.7 eV apart. Aligned by the mean electrostatic potential, HSE06's valence-band top lies 0.54 eV below r²SCAN's, and its conduction-band bottom 0.23 eV above r²SCAN's, whose gap is 3.97 eV with the supercell's settings. These values leave out spin–orbit coupling, which narrows the ground state's gap by 0.23 eV. Unless it is said below, a deep level stays put while those edges move, so its depth changes by that edge's shift.", "Only the nearest neighbours are listed, so longer bonds may be left out.", "The remaining notes are on the crystal's structure and ground state.", "The gap in r²SCAN is typically 20 to 30% too narrow, by our tests.", "With spin–orbit coupling a gap in r²SCAN is usually too narrow, so it needn't be nearer the real one than the gap without."], "caution": "Some of these results are doubtful; see the notes after them.", "values": {"stable_charges": null, "transition_levels": null, "formation_energy_with_fermi_level_at_valence_band_top_eV": null, "formation_energy_with_fermi_level_in_mid_gap_eV": null}, "structure": {"cell": {"a": 6.554, "b": 6.004, "c": 8.106, "beta": 111.72}, "sites": [["Cs", "2e", 0.1963, 0.25, 0.4604], ["Pb", "2e", 0.2837, 0.25, 0.9967], ["As", "2e", 0.7668, 0.25, 0.8188], ["O", "2e", 0.9143, 0.25, 0.6882], ["O", "2e", 0.9483, 0.25, 0.0346], ["O", "4f", 0.3977, 0.5214, 0.2165]], "relaxed_in": "r²SCAN", "starting_structure": "a calculated one from the Alexandria database"}, "ground_state": {"method": "r²SCAN", "program": "our DFT code", "energy_above_hull_meV_per_atom": 18, "magnetic_order": "none"}, "notes_on_the_results": {"notes": ["The defect's levels aren't settled, since at a charge of −1 a run didn't finish or didn't settle, and at a charge of −4 the whole cell rearranged. Started from the same rearrangement, the perfect supercell gains nothing that matters in PBEsol, so the rearrangement is the defect's own, and reaches too far for this cell.", "The study goes on without counting those runs of the defect, so none of the numbers below is settled. That leaves no calculated state at a charge of −4, though one there may be stable. It may lie far lower, so any formation energy below may be far too high, and any charge beyond those that were calculated is a guess. As the Fermi level rises through the gap, the defect's charge goes from +2 to +1, then 0, then −2, then −3. (+2/+1) lies 1.55 eV above the valence-band top and 3.18 eV below the conduction-band bottom. (+1/0) lies 3.33 eV above the valence-band top and 1.40 eV below the conduction-band bottom. (0/−2) lies 3.64 eV above the valence-band top and 1.09 eV below the conduction-band bottom. It takes more than one electron at once (negative U), and there the charge −1 lies 0.14 eV higher. (−2/−3) lies 4.70 eV above the valence-band top and 0.03 eV below the conduction-band bottom.", "At a charge of +2, it has 7 O at 2.23 to 2.66 Å, where Pb had 4 O at 2.32 to 2.76 Å, and 3 O atoms have moved 1.2 Å towards the defect's site. At a charge of +1, with one unpaired electron and 97% of the atoms' spin on one Ce, it has 7 O at 2.36 to 2.85 Å, where Pb had 4 O at 2.32 to 2.76 Å, and 3 O atoms have moved 0.9 to 1.0 Å towards the defect's site. At a charge of 0, it has 4 O at 1.90 to 2.41 Å, where Pb had 4 O at 2.32 to 2.76 Å, and lies 0.4 Å off the site, and 3 O atoms have moved 0.9 to 1.2 Å off their sites. At a charge of −2, it has 5 O at 1.96 to 2.50 Å, where Pb had 4 O at 2.32 to 2.76 Å, and lies 0.7 Å off the site, and one O atom has moved 1.6 Å towards the defect's site. At a charge of −3, with one unpaired electron and 93% of the atoms' spin on one Ce, it has 3 O at 2.07 to 2.53 Å, where Pb had 4 O at 2.32 to 2.76 Å (of which 2 O are now 2.54 to 2.60 Å away), and lies 0.7 Å off the site, and one O atom has moved 1.5 Å towards the defect's site.", "Formation energy, not settled: 0.67 eV with the Fermi level in mid-gap (−3.25 eV at the valence-band top and −0.56 eV at the conduction-band bottom), under the conditions of growth that favour the defect most, with chemical potentials, counted from the elements at 0 K, of −6.55 eV for Ce and −0.30 eV for Pb, in equilibrium with solid CeO₂ from the Materials Project and solid CsAsO₂ (structure by analogy). Where the energy is below zero, the defect would form until it had moved the Fermi level.", "At a charge of +2 the defect can capture an electron from the conduction-band bottom, which frees 3.18 eV. Its luminescence isn't settled, since its levels aren't, so these numbers are only for information. The atoms then move, by 13.6 amu^½ Å in mass-weighted distance, and give 1.06 eV to phonons, so the emission peaks at 2.12 eV. Of that relaxation, 0.33 eV is the correction for the cell's size, mostly for the ions' polarisation beyond it. The motion and its forces are only those within the cell. By the forces that set off that motion, the phonons' mean energy is 59 meV, and so the Huang–Rhys factor is 18. That makes the band 0.59 eV wide at half its height in the cold, and 0.65 eV at 300 K. The two states' parabolas cross 1.1 eV up, which is the classical barrier to capture without light. Any error in HSE06's gap passes into these energies.", "At a charge of 0, −1, −2 and −4 at least one starting structure didn't settle, or rearranged the whole cell, and is left out. Where Ce has a partly filled d or f shell, its levels are less sure, since r²SCAN misplaces such a shell. Spin–orbit coupling is left out, though it is strong in the f shell of Ce. That near the conduction-band bottom, and at so high a charge, (−2/−3) may not lie in the gap at all, given the error of the correction for the cell's size.", "These further numbers aren't settled. A state at a charge of −4 isn't counted, since the whole cell rearranged. If it is counted, then by r²SCAN's own states, at +2, +1, 0, −1, −2, −3 and −4, the uncounted state at a charge of −4 misses being stable by 0.68 eV.", "The remaining notes are on the crystal's structure and ground state.", "The crystal lies 18 meV per atom above another structure of this formula, one built by analogy with a form of CsPbPO₄, in space group Pnma."]}, "run_times": {"this_property": ["Our DFT code, r²SCAN single point (14 atoms, 36 k-points): 9 s on 4 vCPUs (Intel Xeon).", "Our DFT code, HSE06 single point with band energies (14 atoms, 3×3×3 k-mesh, bands at 4 k-points): 77 s on 16 vCPUs (Intel Xeon).", "Our DFT code, r²SCAN single point with band energies (14 atoms, 80 k-points, bands at 4 k-points): 16 s on 4 vCPUs (Intel Xeon).", "Our DFT code, r²SCAN DFPT Γ-point phonons, permittivity and Born charges with their ground state (14 atoms, 36 k-points, further k-points of its own for the field's response): 56 s on 16 vCPUs (Intel Xeon).", "pydefect, finite-size charge corrections, 28 runs: 2 to 4 s each on 4 vCPUs, summing to 66 s.", "Its runs, timed or not, include those on the perfect crystal, and any on an element, but not those behind its hull of competing phases."]}}